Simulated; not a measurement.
{"formula": "BiCoPdO6", "space_group": "P-31c", "property": "orbital make-up of the electronic states", "method": {"name": "r²SCAN+U (U = 2.3 eV on Co), with Löwdin's projections of the states", "program": "our DFT code", "known_error": "In our tests on eleven compounds of Cr to Ni, VASP's U, which acts on other orbitals than our DFT code's, gave the d states 1 to 9 points more of the valence edge, in one made the lowest empty state another band's, and moved the d states' centre up by up to 0.4 eV and the anion's p down by up to 0.6 in the five where those were compared, while another choice of orbitals often changes a share by 10 to 60% of itself."}, "notes": ["Our DFT code projects the states on free atoms' orbitals, made orthogonal by Löwdin's method, and our own script averages over energy, so counts and shares are approximate.", "A shell's centre is the mean energy of the middle 80% of its filled states, over all its element's atoms, and its marks are the means around their 10% and 90% points. Its count includes its share of the bonds, so a formally empty shell has one too.", "What a shell has below the lowest energy that is counted, as in the 2s bands of N, O and F, is left out, so its count can be short.", "Energies are from the Fermi level, and states are counted down to −12 eV, or −17 for Bi 6s. A shell may have gaps between its marks, so its centre is a mean and needn't be a level. Weight in a distant band can pull a mark far out, and the centre too.", "The U lowers the filled states of the shell that it acts on and raises the empty ones, so these figures depend on its size.", "Densities of states are of both spins, and are converged to about 5%, except beside narrow peaks and in dips. Those at the Fermi level are averaged over about 0.1 eV, so beside a steep edge they take in its tail.", "The rest of the states lies in shells that aren't named, such as most elements' outer s, or in no orbital, as between the atoms. Most metals' empty p shells aren't projected on, so their neighbours' counts and shares take in part of that weight.", "These states are calculated without spin–orbit coupling, which would split Bi 6p."], "caution": "The crystal's structure or ground state is in some doubt; see the notes after the results.", "structure": {"cell": {"a": 5.015, "c": 9.046}, "sites": [["Bi", "2b", 0, 0, 0], ["Co", "2c", "1/3", "2/3", 0.25], ["Pd", "2d", "2/3", "1/3", 0.25], ["O", "12i", 0.0129, 0.3681, 0.132]], "relaxed_in": "r²SCAN+U (U = 2.3 eV on Co)", "starting_structure": "a calculated one from the Alexandria database"}, "values": {"filled_shells": {"Bi 6s": {"electrons_per_atom": 1.2, "centre_eV": -9.4, "lower_mark_eV": -10.2, "upper_mark_eV": -3.2}, "Bi 6p": {"electrons_per_atom": 1.1, "centre_eV": -4.86, "lower_mark_eV": -6.7, "upper_mark_eV": -1.8}, "Co 3d": {"electrons_per_atom": 7.1, "centre_eV": -2.38, "lower_mark_eV": -5.1, "upper_mark_eV": -0.5}, "Pd 4d": {"electrons_per_atom": 7.8, "centre_eV": -4.09, "lower_mark_eV": -6.5, "upper_mark_eV": -0.8}, "O 2p": {"electrons_per_atom": 4.9, "centre_eV": -3.22, "lower_mark_eV": -6.2, "upper_mark_eV": -0.6}}, "states_at_the_fermi_level_per_eV_per_atom": null, "mean_states_per_eV_per_atom_in_ranges_from_the_fermi_level": {"−1.5 to 0 eV": 0.82, "−0.3 to 0 eV": 1.08, "0 to 0.3 eV": 0.031, "0 to 1.5 eV": 0.13}, "shares_at_the_fermi_level_percent": {"O 2p": 67, "Pd 4d": 16, "Co 3d": 15, "the rest": 2}, "states_at_the_fermi_level_per_eV_per_atom_of_its_element": null}, "ground_state": {"method": "r²SCAN+U", "program": "our DFT code", "energy_above_hull_meV_per_atom": 73, "magnetic_order": "none"}, "notes_on_the_results": {"notes": ["No value is given for the states at the Fermi level, since the states vary too steeply with energy there for an average to describe them.", "Within 1.5 eV of the Fermi level the density of states, per eV and atom and averaged over about 0.1 eV, is highest (1.14) at −0.85 eV. It stays above half of that from −1.18 to −0.58 eV. Within 1.5 eV of the Fermi level it is lowest (0.041) at +0.20 eV.", "The remaining notes are on the crystal's structure and ground state.", "The crystal comes out as a metal with its U, which suits insulators: a U favours moments, and an order of charges or orbitals that would open a gap can be missed."]}, "run_times": {"this_property": ["Our DFT code, r²SCAN+U single point with density of states (18 atoms, 256 k-points, 1,800-point k-mesh for the density of states): 40 s on 16 vCPUs (Intel Xeon)."]}}